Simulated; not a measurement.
{"material": "amorphous In₈₈Sn₁₂ oxide", "family": "amorphous oxide semiconductors", "design": {"base": "In", "second": "Sn", "second_percent": 12, "third": null, "third_percent": 0, "fourth": null, "fourth_percent": 0}, "nominal_atomic_percent": {"In": 34.38, "O": 60.94, "Sn": 4.69}, "method": "One cell of this glass, which learned potentials quenched from the melt and DFT then relaxed. One cell's values scatter about the glass's. Springs kept the hot anions from pairing. So fast a quench leaves more disorder than a real glass has, and the composition may really crystallise or unmix. VASP then calculated the cells in r²SCAN+rVV10 at one k-point, without spin. A cell counts as relaxed if no force is over 0.15 eV/Å. A learned potential proposes how the ions follow a strain or a field, and directions in which it slides are pinned. That can leave one cell's modulus a fifth too high. The moduli are Voigt's averages, an upper bound. Neighbours are counted within 1.32 times the cation's usual distance to its three nearest anions, and their means are over the cations. The mean bond length averages each kind of bond's median. The formation energy is from the elements' crystals and molecules, whose runs had their own cutoff and k-meshes, with no correction. The electrons' responses are plain r²SCAN's. ε∞ is from our DFT code, by perturbation theory on a 3×3×3 mesh, with the cells as VASP had relaxed them. The ions' part of κ is VASP's, with Born charges from a finite field at one k-point. The spectrum is VASP's, of independent electrons on a 3×3×3 mesh, with the empty bands raised by HSE06's shift. Tauc's line is fitted where α is 30,000 to 200,000 per cm, and no gap is given where it ends well below the cells' lowest transitions. The index is at 633 nm, from our DFT code's ε∞, with that spectrum's dispersion.", "check_against_measurements": {"summary": "Against measurements on dense films and bulk glasses of oxides and oxynitrides, this method's mean error, and its root-mean-square error in a change, were: density 1% low and 5% (45 cases); Young's modulus 18% low and 21% (29 cases); index 1% high and 3% (34 cases); dielectric constant κ 3% low and 37% (76 cases); Tauc gap 13% low and 23% (31 cases, and 1 with no value). Over amorphous materials of all sorts, they were 1% high and 2% for 50 bond lengths, and 1% high and 13% for 53 coordination numbers. No formation energy or thermal conductivity was compared. Those cases had ε∞ from VASP's finite field at one k-point, so the index and κ with our DFT code's ε∞ haven't been compared with measurements.", "properties": {"density": {"bar": "met", "least_change_taken_as_resolved": "12%"}, "Young's modulus": {"bar": "missed, with an error in a change of 21% (23% among films), against a bar of 11% and 64% for predicting no change", "least_change_taken_as_resolved": "26%"}, "refractive index": {"bar": "missed, with an error in a change of 4.1% among films, against a bar of 3.5% and 19% for predicting no change", "least_change_taken_as_resolved": "7%"}, "dielectric constant κ": {"bar": "missed, with an error in a change of 37% (45% among films), against a bar of 15% and 90% for predicting no change", "least_change_taken_as_resolved": "57%"}, "mean bond length": {"bar": "missed, with an error in a change of 2.7% among films, against a bar of 2% and 22% for predicting no change", "least_change_taken_as_resolved": "4%"}, "mean coordination number": {"bar": "missed, with an error in a change of 13% (15% among films), against a bar of 10% and 69% for predicting no change", "least_change_taken_as_resolved": "17%"}}}, "atoms_in_the_cell": {"In": 34, "O": 61, "Sn": 5}, "density_g_per_cm3": 6.765, "youngs_modulus_gpa": 103.171, "mean_coordination": 5.692, "mean_bond_length_angstrom": 2.156, "formation_energy_ev_per_atom": -1.766, "static_dielectric_constant": 15.875, "refractive_index": 2.197, "bulk_modulus_gpa": 112.649, "shear_modulus_gpa": 38.286, "electronic_dielectric_constant": 4.482, "hse06_gap_between_levels_at_gamma_ev": 1.908, "failures": [], "structure_from_the_learned_potential": {"cubic_cell_side_angstrom": 11.057, "positions_angstrom": {"In": [[8.6, 1.875, 3.146], [8.409, 8.128, 0.085], [9.346, 0.149, 0.491], [8.65, 5.389, 2.491], [9.251, 7.652, 5.332], [2.457, 7.384, 5.1], [6.729, 0.301, 9.213], [0.963, 1.798, 7.11], [8.065, 6.501, 8.329], [2.956, 7.19, 1.273], [3.497, 10.861, 4.037], [0.476, 10.128, 5.073], [9.804, 10.258, 8.429], [9.839, 4.385, 5.564], [8.791, 1.297, 6.037], [0.686, 2.208, 0.165], [2.81, 4.379, 9.019], [0.237, 8.126, 2.269], [4.742, 6.244, 6.806], [1.09, 4.91, 2.738], [4.311, 1.121, 7.194], [6.119, 2.553, 4.939], [0.057, 7.141, 8.039], [3.562, 3.451, 1.345], [2.281, 9.367, 7.616], [6.988, 9.224, 6.746], [9.253, 3.028, 9.217], [6.022, 3.427, 8.794], [4.848, 8.654, 9.357], [1.309, 9.517, 10.863], [6.004, 10.575, 1.597], [5.866, 6.182, 0.131], [6.581, 2.735, 0.979], [3.048, 3.692, 5.454]], "O": [[0.836, 8.114, 6.395], [4.169, 1.519, 5.07], [5.417, 10.402, 10.676], [4.829, 1.553, 9.216], [7.395, 2.16, 10.01], [10.26, 1.131, 9.81], [4.995, 9.753, 3.189], [10.395, 8.832, 4.004], [10.113, 2.814, 7.219], [10.767, 0.087, 6.746], [1.351, 2.543, 5.197], [7.256, 0.867, 4.471], [10.401, 1.438, 1.738], [3.755, 7.922, 7.681], [4.609, 1.427, 1.171], [5.29, 4.126, 0.098], [8.297, 3.47, 1.873], [2.619, 9.483, 5.318], [10.168, 9.277, 0.826], [10.684, 3.718, 3.636], [7.826, 4.48, 8.717], [7.462, 8.767, 4.793], [8.989, 8.525, 7.318], [9.706, 6.008, 6.903], [7.082, 8.765, 1.756], [3.09, 9.913, 9.65], [2.741, 2.97, 7.472], [1.694, 6.85, 3.249], [6.946, 6.133, 3.625], [4.646, 7.115, 4.669], [1.775, 0.443, 0.221], [7.582, 0.836, 1.492], [9.758, 6.849, 9.731], [1.111, 7.479, 0.121], [10.557, 6.042, 1.649], [4.712, 5.007, 8.54], [6.13, 2.195, 7.069], [5.636, 3.419, 2.893], [3.201, 4.453, 3.382], [10.066, 0.937, 4.367], [6.789, 7.606, 9.741], [2.151, 9.085, 1.772], [1.535, 0.162, 3.584], [6.617, 7.114, 6.962], [7.837, 6.207, 0.755], [2.427, 0.332, 7.374], [2.132, 5.168, 0.835], [8.329, 10.077, 10.054], [8.249, 3.171, 5.059], [8.064, 0.067, 7.523], [1.156, 5.6, 8.993], [1.639, 2.81, 2.023], [5.511, 10.2, 7.825], [4.885, 6.643, 2.088], [5.116, 4.397, 5.477], [4.151, 7.178, 10.626], [9.656, 6.007, 4.215], [10.617, 3.857, 10.578], [0.486, 9.163, 8.902], [2.719, 5.644, 6.196], [2.671, 2.791, 10.446]], "Sn": [[3.638, 0.677, 10.558], [6.159, 8.026, 3.431], [0.556, 1.879, 3.444], [5.098, 5.264, 3.619], [0.205, 5.759, 10.799]]}}, "structure_relaxed_by_dft": {"cubic_cell_side_angstrom": 11.034, "positions_angstrom": {"In": [[8.579, 1.844, 3.135], [8.403, 8.099, 0.089], [9.335, 0.148, 0.478], [8.64, 5.371, 2.502], [9.301, 7.656, 5.332], [2.444, 7.401, 5.09], [6.713, 0.281, 9.195], [0.955, 1.816, 7.146], [8.042, 6.499, 8.301], [2.978, 7.177, 1.258], [3.47, 10.828, 3.974], [0.444, 10.149, 5.059], [9.785, 10.227, 8.414], [9.808, 4.381, 5.552], [8.746, 1.321, 6.046], [0.693, 2.204, 0.169], [2.83, 4.391, 9.06], [0.262, 8.136, 2.266], [4.712, 6.234, 6.777], [1.092, 4.915, 2.735], [4.31, 1.109, 7.168], [6.088, 2.546, 4.916], [0.071, 7.114, 8.018], [3.572, 3.425, 1.369], [2.261, 9.375, 7.595], [6.969, 9.219, 6.709], [9.226, 3.028, 9.204], [6.004, 3.416, 8.783], [4.834, 8.612, 9.319], [1.316, 9.492, 10.836], [5.99, 10.543, 1.591], [5.866, 6.139, 0.098], [6.578, 2.715, 0.959], [3.02, 3.691, 5.46]], "O": [[0.761, 8.097, 6.329], [4.148, 1.501, 5.049], [5.412, 10.352, 10.647], [4.834, 1.542, 9.195], [7.398, 2.138, 9.991], [10.257, 1.133, 9.774], [5.006, 9.725, 3.205], [10.363, 8.852, 3.964], [10.075, 2.824, 7.209], [10.754, 0.096, 6.761], [1.344, 2.507, 5.208], [7.228, 0.852, 4.467], [10.37, 1.434, 1.742], [3.705, 7.9, 7.648], [4.598, 1.386, 1.183], [5.282, 4.086, 0.048], [8.264, 3.458, 1.883], [2.603, 9.506, 5.332], [10.166, 9.261, 0.814], [10.664, 3.715, 3.642], [7.798, 4.489, 8.739], [7.483, 8.731, 4.78], [8.957, 8.503, 7.315], [9.684, 5.981, 6.903], [7.09, 8.747, 1.758], [3.089, 9.875, 9.636], [2.733, 2.999, 7.481], [1.7, 6.856, 3.233], [6.936, 6.103, 3.632], [4.632, 7.113, 4.644], [1.764, 0.436, 0.213], [7.568, 0.824, 1.476], [9.741, 6.833, 9.719], [1.12, 7.463, 0.135], [10.537, 6.026, 1.648], [4.716, 5.008, 8.509], [6.135, 2.197, 7.045], [5.573, 3.413, 2.842], [3.176, 4.458, 3.395], [10.043, 0.931, 4.387], [6.778, 7.593, 9.727], [2.208, 9.089, 1.765], [1.512, 0.154, 3.54], [6.566, 7.126, 6.971], [7.823, 6.183, 0.769], [2.418, 0.368, 7.455], [2.147, 5.143, 0.818], [8.319, 10.044, 10.033], [8.212, 3.184, 5.029], [8.041, 0.063, 7.51], [1.162, 5.592, 8.981], [1.642, 2.801, 2.028], [5.474, 10.181, 7.782], [4.895, 6.613, 2.057], [5.098, 4.39, 5.46], [4.131, 7.112, 10.562], [9.667, 6.011, 4.204], [10.603, 3.845, 10.551], [0.49, 9.127, 8.875], [2.679, 5.649, 6.171], [2.685, 2.765, 10.437]], "Sn": [[3.63, 0.668, 10.526], [6.173, 8.004, 3.429], [0.55, 1.881, 3.443], [5.075, 5.262, 3.607], [0.2, 5.75, 10.781]]}}, "run_times": ["r²SCAN response to a field in our DFT code, 4 runs (97 to 100 atoms): 28 to 39 s each on one H100."]}